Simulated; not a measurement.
{"material": "amorphous Al₄₅Y₃₀Si₂₅ oxide", "nominal_atomic_percent": {"Al": 17.14, "O": 61.9, "Si": 9.52, "Y": 11.43}, "how_its_cells_were_made": "The learned potential PET-MAD-S 1.6 cooled 6 melts of about 99 atoms (starting temperature 3700 to 4100 K) at 81 to 91 K/ps, with its pressure corrected to DFT's, to 45% of their starting temperature, and then to 300 K in a few ps. VASP, in r²SCAN+rVV10 without spin, then relaxed each glass's atoms and volume at 0 K. Springs kept the hot anions from pairing. So fast a quench leaves more disorder than a real glass has, and the composition may really crystallise or unmix.", "cell": "Number 3 of 6. One cell's values scatter about the glass's.", "atoms_in_the_cell": {"Al": 17, "O": 62, "Si": 10, "Y": 11}, "structure": {"method": "A learned potential's quench, last relaxed in r²SCAN+rVV10 by our DFT code.", "cubic_cell_side_angstrom": 10.707, "positions_angstrom": {"Al": [[7.14, 5.23, 2.54], [0.1, 9.53, 3.67], [7.6, 8.79, 10.17], [8.73, 7.82, 2.46], [5.35, 7.15, 3.4], [8.81, 7.0, 7.37], [7.94, 9.92, 7.84], [10.26, 5.45, 1.03], [6.08, 8.07, 6.39], [4.34, 4.08, 3.78], [3.33, 2.82, 5.65], [5.11, 5.92, 8.52], [1.26, 7.9, 6.99], [1.78, 3.64, 2.86], [10.07, 4.65, 7.76], [1.87, 6.0, 9.29], [0.33, 2.49, 0.95]], "O": [[3.31, 4.59, 2.26], [5.32, 8.22, 4.85], [4.82, 8.63, 2.43], [5.66, 4.44, 7.58], [4.77, 2.83, 9.68], [1.62, 6.58, 5.9], [9.35, 8.54, 3.94], [10.28, 10.48, 10.2], [10.28, 10.38, 2.24], [9.4, 5.36, 6.32], [9.86, 1.36, 5.29], [8.32, 4.58, 3.72], [8.26, 8.29, 8.56], [1.09, 10.66, 4.6], [8.88, 0.67, 7.61], [7.8, 2.57, 5.91], [3.41, 0.36, 0.21], [2.0, 2.18, 1.48], [0.35, 4.07, 1.73], [6.78, 1.3, 0.6], [0.85, 8.67, 0.78], [4.6, 2.13, 1.76], [0.21, 2.46, 9.95], [7.4, 10.41, 9.46], [6.38, 5.62, 9.8], [9.38, 2.06, 1.37], [5.12, 7.34, 7.63], [1.61, 2.24, 5.99], [5.16, 6.39, 1.45], [1.01, 4.81, 8.28], [5.97, 8.59, 10.69], [2.45, 9.08, 6.43], [7.4, 6.87, 6.28], [8.94, 5.71, 8.74], [0.5, 2.49, 3.62], [6.79, 9.74, 6.58], [10.22, 7.87, 6.68], [3.6, 5.51, 9.42], [5.17, 2.99, 5.09], [7.95, 3.44, 9.42], [6.48, 3.75, 1.73], [7.24, 7.01, 2.77], [3.2, 0.14, 2.85], [1.89, 0.34, 8.04], [3.43, 6.88, 3.81], [0.98, 5.98, 0.12], [10.04, 2.93, 7.43], [3.48, 4.76, 5.34], [8.53, 5.29, 0.62], [1.3, 8.26, 3.63], [3.02, 2.81, 3.9], [1.66, 7.63, 8.65], [4.08, 9.96, 8.43], [3.88, 0.42, 5.92], [3.36, 7.97, 0.35], [5.86, 1.66, 7.71], [1.35, 5.28, 3.81], [6.87, 1.57, 3.29], [10.08, 6.65, 2.3], [5.72, 5.31, 3.8], [3.55, 2.91, 7.42], [8.78, 8.71, 0.85]], "Si": [[2.53, 5.92, 4.77], [4.86, 7.94, 0.96], [10.26, 9.62, 0.83], [7.87, 4.97, 9.83], [0.77, 1.49, 4.85], [3.26, 1.13, 1.65], [5.04, 3.01, 8.08], [9.09, 1.91, 6.62], [3.12, 10.38, 7.19], [6.25, 2.09, 1.88]], "Y": [[8.75, 1.53, 10.05], [6.04, 1.03, 5.54], [1.48, 2.5, 8.26], [4.57, 4.45, 0.5], [2.15, 9.5, 9.86], [5.32, 0.54, 9.72], [3.29, 9.28, 4.26], [8.96, 2.52, 3.39], [1.92, 7.04, 1.9], [7.0, 4.7, 5.67], [10.3, 6.54, 4.66]]}}, "density": {"method": "The volume that VASP's r²SCAN+rVV10 gave after the learned potential's quench.", "known_error": "It was 4% from the measured density (root mean square) in 45 oxide glasses and dense films.", "g_per_cm3": 3.67}, "thermal_conductivity": {"method": "Calculated by the harmonic theory of Allen and Feldman, in r²SCAN+rVV10 without spin, by our plane-wave PAW DFT code. That relaxed the cell's atoms again at its volume, to 0.003 eV/Å, and found its force constants by perturbation theory, at 500 eV and Γ. They were interpolated to 4×4×4 wavevectors, with the long-ranged forces of the Born charges. A mode's diffusivity sums its couplings to the others by the heat flux, and we gave that sum's delta function a Gaussian's standard deviation of 1.3 meV, which is four spacings of the lower half of the modes. The modes have Bose–Einstein statistics, and the structure is frozen at every temperature. Anharmonicity, the long free paths of sound waves, any electrons' heat and a film's interfaces are left out.", "known_error": "It usually reads low, and it failed its check on films. For about 55 bulk oxide glasses at room temperature, it gave a median 0.8 of the measured value, and 0.65 to 1.1 for eight in ten. About a quarter of those were measured as diffusivities, which we multiplied by our own heat capacities. For 19 oxide and nitride films the median was 0.8 too, but that range was 0.5 to 1.6, and it predicted the changes between one laboratory's films no better than assuming none. In–Zn and In–Ga–Zn oxides read 0.45 to 0.75, and no oxide of Hf or Zr could be checked. Other temperatures are nearly unchecked, and the cold values can be much lower still, as Si₃N₄'s was at 100 K.", "cautions": ["Some of these results are doubtful; see the notes after them."], "at_300_k_w_per_m_k": 0.959, "along_x_y_and_z_at_300_k_w_per_m_k": [0.97, 0.961, 0.947], "by_temperature_w_per_m_k": {"100 K": 0.453, "150 K": 0.65, "200 K": 0.789, "250 K": 0.888, "300 K": 0.959, "400 K": 1.05, "500 K": 1.1, "600 K": 1.14}, "notes_on_the_results": {"cautions": ["In this cell, some interpolated modes away from Γ are imaginary, and are left out."]}}, "dielectric_response": {"method": "Perturbation theory in r²SCAN+rVV10 by our DFT code, on a shifted 2×2×2 mesh, with the ions' part from the harmonic modes at Γ. One soft mode can dominate that part in a cell.", "known_error": "These weren't themselves checked against measurements. In 356 oxide cells both constants were a median 2% above those of a method in VASP, whose static constant erred by about 25% against measured oxides. That one was 1.6 to 1.8 times too high for five of nine films with much La or Zr, and only 0.4 to 0.6 of the four highest measured constants, those of Nb₂O₅, SrTa₂O₆, LaLuO₃ and a bismuth borate.", "electronic_dielectric_constant": 3.0, "static_dielectric_constant": 10.9, "mean_born_charges_e": {"Al": 2.77, "O": -1.92, "Si": 3.17, "Y": 3.67}}, "run_times": ["r²SCAN+rVV10 relaxation, perturbation theory with a field and Allen–Feldman sums in our DFT code (100 atoms): 297 s on 16 vCPUs (AMD EPYC)."]}